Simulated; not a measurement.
{"formula": "MgB2", "space_group": "P6/mmm", "property": "an error bar on a formation energy", "method": {"name": "BEEF-vdW's ensemble, starting from the crystal as relaxed in r²SCAN", "program": "VASP 6.6.1", "settings": {"compare": "elements"}, "run_in": "BEEF-vdW", "as_run": ["Energies in BEEF-vdW, by VASP. Each spread is one standard deviation over its ensemble of functionals, with the structures and densities held.", "The crystal was relaxed again in BEEF-vdW, and its volume grew by 1.1%."], "by_quantity": ["formation energy: BEEF-vdW, with its ensemble's spread"], "in_general": "The crystal, its elements and competing phases are relaxed in BEEF-vdW, a trained functional with an ensemble of variants (Wellendorff et al., 2012). Of our 124 nonmagnetic compounds, 65% had a measured enthalpy within one spread. BEEF-vdW's formation enthalpies were 0.18 eV per atom too shallow for insulators, 0.12 for carbides, nitrides and borides, and about right for intermetallics. The spread misses errors that all variants share, as in NiO. VASP gives the energies, their parts, forces and stresses, and ASE makes the ensemble's members from the parts. Our own scripts step the structures to their minima, take differences between phases, and work out the members' spread and shares."}, "notes": ["Energies in BEEF-vdW, by VASP. Each spread is one standard deviation over its ensemble of functionals, with the structures and densities held.", "It wasn't set against any competing phase."], "values": {"formation_energy_in_BEEF-vdW_in_eV_per_atom": -0.123, "spread_of_the_formation_energy_over_BEEF-vdW's_ensemble_in_eV_per_atom": 0.108}, "structure": {"cell": {"a": 3.068, "c": 3.514}, "sites": [["Mg", "1a", 0, 0, 0], ["B", "2d", "1/3", "2/3", 0.5]], "relaxed_in": "r²SCAN", "starting_structure": "a measured one from the Crystallography Open Database"}, "notes_on_the_results": {"notes": ["The crystal was relaxed again in BEEF-vdW, and its volume grew by 1.1%.", "Formation energy: −0.123 eV per atom, with a spread of 0.108, from hcp Mg (space group P6_3/mmc) and α-rhombohedral B (space group R-3m)."], "on_the_method": {"uncertainty_of_the_calculation": {"formation energy": "0.11 eV per atom"}}}, "run_times": {"this_calculation": ["VASP, BEEF-vdW single point (3 atoms, 6×6×6 k-mesh, light settings): 7 s on 16 vCPUs (AMD EPYC).", "The learned potential PET-OMat, finite-difference Hessian to precondition DFT's relaxation, 2 runs (3 atoms): 10 s each on 4 vCPUs (AMD EPYC).", "VASP, BEEF-vdW relaxation, 2 runs (3 atoms): 31 s (900 k-points, 3 steps) and 79 s (4,335 k-points, 4 steps) on 16 vCPUs (AMD EPYC).", "VASP, BEEF-vdW single point with its error ensemble, 3 runs: from 16 s (3 atoms, 4,335 k-points) to 36 s (12 atoms, 6×6×6 k-mesh) on 16 vCPUs (AMD EPYC), summing to 78 s.", "Together these used 53 vCPU-minutes."]}}